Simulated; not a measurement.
{"formula": "NiGa2SnO6", "space_group": "R3", "property": "relaxed structure and formation energy", "method": {"name": "r²SCAN+U (U = 2.4 eV on Ni)", "program": "dft", "known_error": "On oxides and halides with a U in our tests, it missed measured formation enthalpies by 0.03 eV per atom and volumes by 1% on average. Its competing phases and elements may have used any of our builds. Put on one zero, their energies agreed within 0.13 meV per atom in nine of ten, but about one magnetic run in fifty ended in another state."}, "notes": ["A learned potential took the relaxation's first steps, and DFT finished it. No distortion of lower symmetry was looked for, except any that an order of spins or orbitals brings, so the crystal may be unstable against one.", "The values with spin–orbit coupling rest on a further run, with no atom moved and the spins started along c. All the others leave it out.", "The hull is built from a list of measured and predicted phases of these elements, in the same method. Most of those were relaxed by a learned potential and then loosely by DFT, which in a few left the potential's cell as it was.", "The energies of the metals with a U, and of O₂, F₂ and Cl₂, each have a shift that is fitted to measured formation enthalpies.", "A label such as Ga1 counts that element's sites, in the structure's order.", "Our list of phases has no other structure of this formula, so none was compared.", "Its gap is called direct or indirect in the zone of the magnetic cell, which is twice as large as the crystal's primitive cell and folds its bands.", "In our tests on oxides of divalent Mn or Ni, the gap in r²SCAN with a U was mostly too narrow, by up to 1.8 eV.", "r²SCAN+U can choose the wrong magnetic order, or give one to a crystal that really has none."], "structure": {"cell": {"a": 5.116, "c": 13.731}, "sites": [["Ni", "3a", 0, 0, 0], ["Ga", "3a", 0, 0, 0.2107], ["Ga", "3a", 0, 0, 0.7065], ["Sn", "3a", 0, 0, 0.4978], ["O", "9b", 0.0384, 0.3548, 0.7702], ["O", "9b", 0.0421, 0.6845, 0.2697]], "relaxed_in": "r²SCAN+U (U = 2.4 eV on Ni)", "before_relaxation": {"source": "a calculated one from the Alexandria database", "space_group": "R3", "cell": {"a": 5.182, "c": 13.908}, "sites": [["Ni", "3a", 0, 0, 0], ["Ga", "3a", 0, 0, 0.2116], ["Ga", "3a", 0, 0, 0.7071], ["Sn", "3a", 0, 0, 0.4978], ["O", "9b", 0.0387, 0.3563, 0.7696], ["O", "9b", 0.0406, 0.6826, 0.2695]]}}, "values": {"formation_energy_eV_per_atom": -1.88, "energy_above_hull_meV_per_atom": 76, "band_gap_eV": 2.51, "gap_is_direct": false, "least_direct_gap_eV": 2.53, "density_g_per_cm3": 6.61, "volume_Å3_per_atom": 10.37, "magnetic_order": "antiferromagnetic", "kind_of_order_is_decided_in_this_method": true, "net_moment_μB_per_formula_unit": 0.0, "formation_energy_with_spin_orbit_eV_per_atom": -1.877, "band_gap_with_spin_orbit_eV": 2.51, "dimensions_of_bonding": 3, "is_polar": true, "nearest_neighbours_Å": {"Ga–O": 1.91, "Sn–O": 2.03, "Ni–O": 2.06}, "neighbours": {"Ni": "6 O (3 at 2.06 and 3 at 2.11 Å) [NiO₆ octahedron, angles 79 to 103°]", "Ga1": "6 O (3 at 1.91 and 3 at 2.14 Å)", "Ga2": "6 O (3 at 1.93 and 3 at 2.09 Å) [GaO₆ octahedron, angles 79 to 101°]", "Sn": "6 O (3 at 2.03 and 3 at 2.11 Å) [SnO₆ octahedron, angles 78 to 104°]", "O1": "2 Ga at 1.93 and 2.14 Å, 1 Sn at 2.03 Å and 1 Ni at 2.11 Å", "O2": "2 Ga at 1.91 and 2.09 Å, 1 Ni at 2.06 Å and 1 Sn at 2.11 Å"}, "shortest_distances_of_other_pairs_Å": {"Ga–Sn": 2.87, "Ni–Ga": 2.89, "Ga–Ga": 3.7, "Ni–Sn": 3.72}, "lowest_mixture_of_other_formulas": [{"formula": "NiGa2O4", "space_group": "P4_122", "share_of_atoms": 0.7, "formation_energy_eV_per_atom": -1.951, "structure_is_from": "OQMD"}, {"formula": "SnO2", "space_group": "P4_2/mnm", "share_of_atoms": 0.3, "formation_energy_eV_per_atom": -1.968, "structure_is_from": "the Materials Project"}], "energy_above_that_mixture_meV_per_atom": 76}, "notes_on_the_results": {"notes": ["The lowest orders that were compared lie within 1 meV per magnetic atom of each other, so in this method the crystal would order only below about 10 K, if at all, unless other pairs of spins couple more strongly.", "Through its 6 O, Ni shares a face with 1 Ga, edges with 3 Ga, and corners with 3 Ga and 6 Sn. Through its 6 O, Ga1 shares a face with 1 Ni, edges with 3 Sn, and corners with 3 Ni and 6 Ga (Ga–O–Ga 135°). Through its 6 O, Ga2 shares a face with 1 Sn, edges with 3 Ni, and corners with 6 Ga (Ga–O–Ga 135°) and 3 Sn. Through its 6 O, Sn shares a face with 1 Ga, edges with 3 Ga, and corners with 6 Ni and 3 Ga.", "The formation energy is relative to Ni's fitted energy, α-Ga, grey Sn and O₂'s fitted energy.", "Occupations of the d shells' natural orbitals, out of 1 for each spin, with U = 2.4 eV on Ni: Ni, majority 1.00 × 5 and minority 1.00 × 3, 0.14 × 2."]}, "run_times": {"relaxation_and_ground_state": ["The learned potential PET-OMat, first guess at the structure, which DFT may not use (10 atoms): 8 s on 4 vCPUs (Intel Xeon).", "r²SCAN+U single point, 6 runs: from 6 s (10 atoms, 98 k-points, light settings) to 15 s (10 atoms, 98 k-points, spin-polarised) on 4 vCPUs (AMD EPYC), summing to 59 s.", "r²SCAN+U single point, 5 runs (spin-polarised): from 8 s (20 atoms, 54 k-points, light settings) to 21 s (20 atoms, 256 k-points) on 16 vCPUs (AMD EPYC), summing to 61 s.", "r²SCAN+U relaxation (10 atoms, 98 k-points, spin-polarised, 7 steps): 12 s on 16 vCPUs (AMD EPYC).", "r²SCAN+U single point with band energies, 2 runs (20 atoms, 256 k-points, spin-polarised): 24 s (bands at 6 k-points) and 26 s (bands at 46 k-points) on 16 vCPUs (AMD EPYC).", "r²SCAN+U single point with band energies (20 atoms, 32 k-points, bands at 9 k-points, spin-polarised): 21 s on 4 vCPUs (AMD EPYC).", "r²SCAN+U+SOC single point with band energies (20 atoms, 32 k-points, bands at 9 k-points): 45 s on 16 vCPUs (AMD EPYC).", "Together these used 51 vCPU-minutes."]}}